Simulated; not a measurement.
{"formula": "Na2Ti3O7", "space_group": "P2_1/m", "property": "the optical frequencies, with the atoms that move in each", "method": {"name": "lattice dynamics at Γ, starting from the crystal as relaxed in BLYP", "program": "our DFT code", "run_in": "BLYP", "as_run": ["Our DFT code calculated the vibrations at Γ by perturbation theory in BLYP, for the relaxed crystal."], "in_general": "The harmonic frequencies at the zone centre of the primitive cell are calculated in the ground state's own method and magnetic order, for a metal or an insulator. They leave out the longitudinal shift, anharmonicity and the rest of the zone, so they can't show that a crystal is stable. Against 15 or more crystals' measurements, r²SCAN's and HSE06's highest frequency was typically 2 or 3% off, more if soft. Our DFT code gives the force constants, or VASP the forces on displaced atoms, from which our own scripts take them. The scripts impose the crystal's symmetry and the acoustic sum rule, and find the modes."}, "notes": ["Our DFT code calculated the vibrations at Γ by perturbation theory in BLYP, for the relaxed crystal."], "structure": {"cell": {"a": 8.74, "b": 3.824, "c": 9.365, "beta": 101.95}, "sites": [["Na", "2e", 0.003, 0.25, 0.1543], ["Na", "2e", 0.1819, 0.25, 0.6053], ["Ti", "2e", 0.5332, 0.25, 0.2782], ["Ti", "2e", 0.6487, 0.25, 0.984], ["Ti", "2e", 0.7464, 0.25, 0.6698], ["O", "2e", 0.3085, 0.25, 0.32], ["O", "2e", 0.4154, 0.25, 0.0456], ["O", "2e", 0.513, 0.25, 0.7518], ["O", "2e", 0.6565, 0.25, 0.4577], ["O", "2e", 0.7188, 0.25, 0.1849], ["O", "2e", 0.8232, 0.25, 0.9094], ["O", "2e", 0.9421, 0.25, 0.659]], "relaxed_in": "BLYP", "starting_structure": "a measured one from the Crystallography Open Database"}, "values": {"lowest_optical_vibration_at_Γ_in_cm⁻¹": 53, "highest_vibration_at_Γ_without_the_longitudinal_shift_in_cm⁻¹": 857}, "notes_on_the_results": {"notes": ["Optical vibrations at Γ in cm⁻¹, each with the element that has the largest share of its kinetic energy: 53 (85% Na), 54 (87% Na), 91 (61% Ti), 92 (44% Na), 98 (80% Na), 107 (82% Na), 111 (50% Na), 111 (70% Na), 123 (67% Na), 135 (50% O), 138 (40% Na), 141 (57% Ti), 144 (71% Na), 158 (38% Na), 158 (75% Ti), 161 (46% O), 177 (70% Ti), 178 (75% Ti), 181 (55% Na), 194 (51% O), 196 (50% Na), 198 (65% O), 203 (53% Ti), 210 (79% O), 213 (88% O), 236 (62% O), 238 (45% Na), 248 (65% O), 249 (73% O), 257 (59% O), 258 (48% O), 259 (55% O), 261 (59% O), 264 (82% O), 272 (87% O), 272 (43% O), 276 (64% O), 283 (53% O), 286 (72% O), 297 (64% O), 302 (60% O), 305 (86% O), 333 (85% O), 342 (90% O), 351 (91% O), 366 (85% O), 374 (58% O), 384 (92% O), 411 (91% O), 413 (87% O), 434 (95% O), 445 (87% O), 457 (80% O), 461 (95% O), 467 (84% O), 504 (69% O), 523 (82% O), 523 (98% O), 528 (73% O), 569 (99% O), 594 (99% O), 625 (68% O), 645 (70% O), 691 (89% O), 705 (90% O), 777 (79% O), 791 (79% O), 848 (77% O), 857 (81% O). In a polar crystal these are the transverse frequencies.", "Each element's frequency in cm⁻¹, if one of its atoms moved in every primitive cell, all in step, with the other atoms held, as a root mean square over sites and directions: Na 156, Ti 328 and O 435. That leaves out the forces between an atom and its own copies, the nearest 3.8 Å away, so an atom that moved alone could be far faster. The root mean square of all the frequencies at Γ, with the three acoustic ones as zero, is 376 cm⁻¹."]}, "run_times": {"this_calculation": ["Our DFT code, BLYP DFPT Γ-point phonons with their ground state (24 atoms, 48 k-points): 4.9 min on 16 vCPUs (AMD EPYC)."]}}